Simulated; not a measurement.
{"formula": "SiSe", "space_group": "Cmc2_1", "property": "Seebeck coefficient against doping and temperature", "of": {"carriers": "electrons"}, "method": {"name": "Boltzmann equation at a constant relaxation time, on r²SCAN's bands with spin–orbit coupling and without rVV10", "program": "The DFT code and BoltzTraP2 26.3.1", "known_error": "In our tests on 18 doped crystals with gaps under 1 eV in r²SCAN, it missed 76 measured coefficients by 24 μV/K in the median, and nine in ten by under 100."}, "notes": ["BoltzTraP2 interpolated the bands from 354 k-points that symmetry leaves distinct, and misses further points near the edges by about 1 meV.", "The undoped values hang on the gap, and the coefficient above all on the assumption that electrons and holes have the same relaxation time. At 300 K they hold only for a perfect crystal, since a real one's defects can outnumber so few carriers. At 300 K the coefficient can be tens of μV/K off, since the sums count no state over 18 kT from the Fermi level.", "Each mass is that of one parabolic band with as many electrons and the same conductivity or Seebeck coefficient. Those are of the electrons alone, and count the undoped crystal's own among them.", "While one sign of carrier conducts, the coefficient depends on how the relaxation time changes with energy, and not on its length. The second set of values has scattering in proportion to the density of states, which in doped crystals missed measurements by more, nearly always falling short, and sometimes had the wrong sign.", "Doping only moves the Fermi level in the static crystal's bands, which is crude at 10²¹ per cm³. Phonon drag and polarons are left out, and whether the crystal can be so doped or so heated isn't calculated."], "caution": "Some of these results are doubtful; see the notes after them.", "values": {"net_doping_per_cm3": [1e+18, 1e+19, 1e+20, 1e+21], "seebeck_coefficient_microvolt_per_K": {"300 K": [-433, -242, -100, -28], "600 K": [-518, -346, -169, -56], "900 K": [-214, -371, -218, -82]}, "seebeck_coefficient_with_scattering_by_density_of_states_microvolt_per_K": {"300 K": [-369, -180, -47, -7], "600 K": [-460, -276, -115, -16], "900 K": [-304, -323, -162, -31]}, "seebeck_coefficient_by_axis_microvolt_per_K": {"a": {"300 K": [-436, -247, -110, -23], "600 K": [-537, -352, -172, -45], "900 K": [-359, -386, -212, -68]}, "b": {"300 K": [-407, -214, -48, -91], "600 K": [-368, -290, -114, -152], "900 K": [272, -203, -214, -184]}, "c": {"300 K": [-434, -243, -99, -27], "600 K": [-521, -347, -171, -53], "900 K": [-235, -375, -220, -78]}}, "conductivity_over_relaxation_time_1e18_per_ohm_m_s": {"300 K": [0.067, 0.66, 6.0, 52], "600 K": [0.064, 0.61, 5.8, 52], "900 K": [0.23, 0.63, 5.6, 52]}, "conductivity_over_relaxation_time_by_axis_1e18_per_ohm_m_s": {"a": {"300 K": [0.047, 0.47, 4.6, 34], "600 K": [0.047, 0.46, 4.5, 34], "900 K": [0.15, 0.47, 4.3, 33]}, "b": {"300 K": [0.013, 0.12, 0.75, 6.0], "600 K": [0.0094, 0.081, 0.58, 7.3], "900 K": [0.065, 0.079, 0.53, 8.9]}, "c": {"300 K": [0.14, 1.4, 13, 120], "600 K": [0.14, 1.3, 12, 120], "900 K": [0.49, 1.3, 12, 110]}}, "undoped_seebeck_coefficient_microvolt_per_K": {"300 K": -412, "600 K": -194, "900 K": -135}, "undoped_seebeck_coefficient_with_scattering_by_density_of_states_microvolt_per_K": {"300 K": -864, "600 K": -406, "900 K": -266}, "undoped_seebeck_coefficient_by_axis_microvolt_per_K": {"a": {"300 K": -844, "600 K": -458, "900 K": -316}, "b": {"300 K": 528, "600 K": 417, "900 K": 336}, "c": {"300 K": -494, "600 K": -231, "900 K": -159}}, "undoped_conductivity_over_relaxation_time_1e18_per_ohm_m_s": {"300 K": 1.5e-05, "600 K": 0.016, "900 K": 0.22}, "undoped_conductivity_over_relaxation_time_by_axis_1e18_per_ohm_m_s": {"a": {"300 K": 8.2e-06, "600 K": 0.0096, "900 K": 0.13}, "b": {"300 K": 6.3e-06, "600 K": 0.0061, "900 K": 0.073}, "c": {"300 K": 2.9e-05, "600 K": 0.033, "900 K": 0.45}}, "undoped_carriers_of_each_sign_per_cm3": {"300 K": 150000000000000.0, "600 K": 1.8e+17, "900 K": 2.4e+18}, "fermi_level_above_the_conduction_band_bottom_eV": {"300 K": [-0.06, 0.0, 0.11, 0.45], "600 K": [-0.19, -0.07, 0.08, 0.44], "900 K": [-0.25, -0.15, 0.05, 0.42]}, "conductivity_mass_in_electron_masses": {"300 K": [0.42, 0.43, 0.47, 0.54], "600 K": [0.46, 0.46, 0.49, 0.54], "900 K": [0.49, 0.49, 0.5, 0.55]}, "seebeck_mass_in_electron_masses": {"300 K": [0.62, 0.64, 0.77, 0.95], "600 K": [0.73, 0.73, 0.79, 0.95], "900 K": [0.78, 0.78, 0.81, 0.95]}, "highest_power_factor_over_relaxation_time_1e10_W_per_m_K2_s": {"300 K": 6.1, "600 K": 17, "900 K": 35}, "doping_at_that_power_factor_per_cm3": {"300 K": 1e+20, "600 K": 2e+20, "900 K": 1e+21}, "seebeck_coefficient_at_that_power_factor_microvolt_per_K": {"300 K": -87, "600 K": -132, "900 K": -82}, "with_a_coefficient_of_at_least_100_microvolt_per_K": {"highest_power_factor_over_relaxation_time_1e10_W_per_m_K2_s": {"300 K": 6.0, "900 K": 33}, "doping_at_that_power_factor_per_cm3": {"300 K": 1e+20, "900 K": 6e+20}, "seebeck_coefficient_at_that_power_factor_microvolt_per_K": {"300 K": -102, "900 K": -102}}, "gap_of_these_bands_eV": 0.62}, "structure": {"cell": {"a": 3.506, "b": 14.032, "c": 3.967}, "sites": [["Si", "4a", 0, 0.0457, 0], ["Se", "4a", 0, 0.3493, 0.4433]], "relaxed_in": "r²SCAN+rVV10", "starting_structure": "a calculated one from the Alexandria database"}, "ground_state": {"method": "r²SCAN+rVV10", "program": "dft", "energy_above_hull_meV_per_atom": 47, "magnetic_order": "none"}, "notes_on_the_results": {"notes": ["The undoped crystal's own electrons and holes change the coefficient by 10 μV/K or more up to 10¹⁸ per cm³ at 600 K and up to 10¹⁹ at 900 K, and the second set's often at heavier doping and lower temperature too. Those values hang on the gap, and on giving electrons and holes the same relaxation time. r²SCAN usually makes a gap too narrow. HSE06 gives these bands a gap of 1.01 eV.", "The bands have a gap of 0.62 eV, against a gap of 0.63 eV without spin–orbit coupling.", "Within 0.3 eV of their bottom, the conduction bands have minima at Γ (one valley).", "The values without an axis are for grains of all orientations side by side. It can conduct under 5% as well along b as it does at best, so the coefficient there is of little use, and a few carriers of the other sign can set it.", "The highest power factor is sought among the dopings of 10¹⁷ to 10²¹ per cm³ that give the coefficient the carriers' own sign, and leave the Fermi level within 0.5 eV of the gap. At 900 K it is still rising at one of those limits. At 300 and 900 K its coefficient is under 100 μV/K in size, so the carriers' own conduction of heat would leave a poor thermoelectric.", "The remaining notes are on the crystal's structure and ground state.", "At its size, the gap in r²SCAN+rVV10 is typically 20 to 40% too narrow, by our tests, and can be under half the real one."]}, "run_times": {"this_property": ["r²SCAN single point, 2 runs (4 atoms): 5 s (100 k-points) and 5 s (450 k-points) on 4 vCPUs.", "r²SCAN single point with band energies, 2 runs (4 atoms, 216 k-points): 10 s (bands at 221 k-points) and 12 s (bands at 15 k-points) on 4 vCPUs.", "r²SCAN+SOC single point with band energies, 3 runs (4 atoms, 216 k-points): from 9 s (bands at 96 k-points) to 14 s (bands at 125 k-points) on 16 vCPUs (AMD EPYC), summing to 33 s.", "BoltzTraP2, band interpolation and Boltzmann transport (4 atoms, 8 bands, 354 irreducible k-points): 8 s on 4 vCPUs (AMD EPYC).", "BoltzTraP2, band interpolation and search for valleys (4 atoms, 8 bands, 354 irreducible k-points): 6 s on 4 vCPUs (AMD EPYC).", "Together these used 12 vCPU-minutes."]}}